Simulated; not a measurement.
{"formula": "MgGeN2", "space_group": "Pna2_1", "property": "point defect", "of": {"defect": "N on Ge's site"}, "method": {"name": "r²SCAN supercell at one k-point, searched from several starting structures in PBEsol, corrected for its size, and set against HSE06's band edges", "program": "VASP 6.6.1, with our DFT code for the band edges and the permittivity, and pydefect 0.10.1 for the correction", "known_error": "This sort of defect wasn't checked systematically, but donors' levels deeper than 0.1 eV were 0.4 eV from measured ones on average, and anion vacancies' 0.6 eV; formation energies were 0.5 eV off for Schottky and Frenkel pairs, nearly all in halides, and a like calculation of neutral oxygen vacancies was 0.8 eV off."}, "notes": ["Charges from +1 to −1 were calculated, in a supercell of 64 atoms whose images lie 10.0 Å apart. There, at one mean-value k-point, away from Γ, VASP relaxed ten defect structures with PBEsol, and then, with r²SCAN, the best at each charge that the defect held. A relaxation stops, often at its first step in the second functional, once it is predicted to gain under 4 meV more in the first or 8 meV in the second, and that gain is counted. One that runs out of steps may have up to 50 meV left. The size correction (after Kumagai and Oba) uses a static permittivity of 8.0 to 9.4 by axis.", "N₂ is taken as no richer than at 1000 K and 1 bar, and all else is at 0 K.", "The remaining notes are on the crystal's structure and ground state.", "The gap in r²SCAN is typically 20 to 30% too narrow, by our tests."], "caution": "Some of these results are doubtful; see the notes after them.", "structure": {"cell": {"a": 5.497, "b": 6.606, "c": 5.171}, "sites": [["Mg", "4a", 0.0849, 0.1234, 0], ["Ge", "4a", 0.0736, 0.6258, 0.0078], ["N", "4a", 0.0598, 0.6066, 0.3673], ["N", "4a", 0.1006, 0.1439, 0.406]], "relaxed_in": "r²SCAN", "starting_structure": "a calculated one from the Materials Project"}, "values": {"host_band_gap_eV": 4.14, "stable_charges": null, "transition_levels": [{"charges": "+1/0", "above_valence_band_eV": 1.82, "below_conduction_band_eV": 2.32}, {"charges": "0/-1", "above_valence_band_eV": 3.0, "below_conduction_band_eV": 1.14}], "formation_energy_with_fermi_level_at_valence_band_top_eV": {"+1": 6.39, "0": 8.22, "-1": 11.22}, "formation_energy_with_fermi_level_in_mid_gap_eV": 8.22, "growth_for_these_energies": {"favours_the_defect": "most", "chemical_potentials_from_elements_at_0_K_eV": {"N": -1.03, "Ge": -0.03}, "in_equilibrium_with": ["N₂ gas at 1000 K and 1 bar", "solid Mg₃N₂ from the Materials Project"]}, "opposite_growth": {"chemical_potentials_from_elements_at_0_K_eV": {"N": -1.05, "Ge": 0.0}, "in_equilibrium_with": ["elemental Ge", "solid Mg₃N₂ from the Materials Project"], "adds_to_formation_energy_eV": 0.05}, "unpaired_electrons": {"+1": 0, "0": 1, "-1": 0}, "capture_of_a_carrier": {"charge_before": 1, "captures": "electron", "zero_phonon_line_eV": 2.32, "relaxation_energy_eV": 2.4, "mean_phonon_energy_meV": 33, "huang_rhys_factor": 73.7, "classical_barrier_to_nonradiative_capture_eV": 0.0, "emission_peak_if_radiative_eV": null, "emission_width_at_300_K_eV": null}}, "ground_state": {"method": "r²SCAN", "program": "our DFT code", "energy_above_hull_meV_per_atom": 0, "magnetic_order": "none"}, "notes_on_the_results": {"notes": ["Aligned by the mean electrostatic potential, HSE06's valence-band top lies 0.58 eV below r²SCAN's, and its conduction-band bottom 0.18 eV above r²SCAN's, whose gap is 3.38 eV with the supercell's settings. Unless it is said below, a deep level stays put while those edges move, so its depth changes by that edge's shift.", "At a charge of +1, it has 4 N at 1.50 to 1.55 Å, where Ge had 4 N at 1.86 Å. At a charge of 0, with one unpaired electron and 58% of the atoms' spin on one N, it has 3 N at 1.43 Å, where Ge had 4 N at 1.86 Å, and lies 0.5 Å off the site. At a charge of −1, it has 3 N at 1.49 to 1.54 Å, where Ge had 4 N at 1.86 Å, and lies 1.1 Å off the site.", "At a charge of +1 the defect can capture an electron from the conduction-band bottom, which frees 2.32 eV. The atoms then move, by 4.6 amu^½ Å in mass-weighted distance, and give 2.40 eV to phonons, which is more than that, so it gives off no light. Of that relaxation, 0.19 eV is the correction for the cell's size, mostly for the ions' polarisation beyond it. The motion and its forces are only those within the cell. By the forces that set off that motion, the phonons' mean energy is 33 meV, and so the Huang–Rhys factor is 74. The two states' parabolas cross 0.00 eV up, which is the classical barrier to capture without light. Any error in HSE06's gap passes into these energies. Stiff modes rule the phonons' mean energy, so the Huang–Rhys factor is a lower bound. In our tests in GaN, this method's emission peaks were 0.15 to 0.9 eV too low.", "A separate search, for the crystal's doping limits, found this defect lower, with a formation energy at the valence-band top of 15.20 eV at a charge of −2. So which charges are stable isn't settled, nor is any level or energy that this undercuts.", "These numbers aren't settled, and are only for information. The charges that came out stable are +1, 0 and −1.", "Only the nearest neighbours are listed, so longer bonds may be left out. HSE06 often makes so wide a gap too narrow, by a few tenths of an eV or, in the widest, by over 2 eV, so levels may lie further from one edge or both than is given, and one just inside the true gap may be missed. The edges' error also passes into the formation energies of charged states, and of those with a shallow or localised carrier.", "The remaining notes are on the crystal's structure and ground state.", "An estimate puts this formula's other structure higher. It rests on a stored DFT result in our DFT code's r²SCAN+rVV10, shifted by a fit to the scale of our DFT code's r²SCAN. Only the shift depends on a structure that a learned potential relaxed."]}, "run_times": {"this_property": ["Our DFT code, r²SCAN single point (16 atoms, 54 k-points): 16 s on 4 vCPUs (AMD EPYC).", "Our DFT code, HSE06 single point with band energies (16 atoms, 36 k-points, bands at 1 k-point): 32 s on 16 vCPUs (Intel Xeon).", "Our DFT code, r²SCAN single point with band energies (16 atoms, 108 k-points, bands at 4 k-points): 24 s on 4 vCPUs (AMD EPYC).", "Our DFT code, r²SCAN DFPT Γ-point phonons, permittivity and Born charges with their ground state (16 atoms, 54 k-points, 54-point k-mesh for the density and further k-points of its own for the field's response): 37 s on 16 vCPUs (AMD EPYC).", "pydefect, finite-size charge corrections, 10 runs: 2 to 3 s each on 4 vCPUs (Intel Xeon), summing to 25 s.", "Its runs, timed or not, include those on the perfect crystal, and any on an element, but not those behind its hull of competing phases."]}}